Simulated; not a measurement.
{"formula": "Ti3AlC2", "space_group": "P6_3/mmc", "property": "the elastic constants, and the bulk, shear and Young's moduli", "method": {"name": "small strains, starting from the crystal as relaxed in revTPSS", "program": "VASP 6.6.1", "run_in": "revTPSS", "as_run": ["VASP strained the relaxed crystal, in revTPSS."], "in_general": "The cell is strained slightly along each independent direction, its atoms are relaxed, and the elastic constants are read from the stresses, in the ground state's own method and magnetic order. The moduli are Hill's means for a dense polycrystal at 0 K. They say how a perfect crystal gives at first, and nothing of when it yields or breaks. Our DFT code, VASP or ABINIT gives the forces and stresses, and our own scripts fit the constants to them. Outside our DFT code they also relax the atoms, and they correct VASP's stress for its cutoff."}, "notes": ["VASP strained the relaxed crystal, in revTPSS."], "values": {"bulk_modulus_in_GPa": 167, "shear_modulus_in_GPa": 136, "Young's_modulus_in_GPa": 320}, "structure": {"cell": {"a": 3.063, "c": 18.568}, "sites": [["Ti", "2a", 0, 0, 0], ["Ti", "4f", "1/3", "2/3", 0.1273], ["Al", "2b", 0, 0, 0.25], ["C", "4f", "1/3", "2/3", 0.5693]], "relaxed_in": "revTPSS", "starting_structure": "a calculated one from the Materials Project"}, "notes_on_the_results": {"notes": ["Elastic constants in GPa (atoms relaxed under strains of about 2%, x along a and y in the plane of a and b): C₁₁ = 372, C₁₂ = 78.6, C₁₃ = 73.8, C₃₃ = 310, C₄₄ = 129.", "A polycrystal, by Hill's mean: bulk modulus 167 GPa, shear modulus 136 GPa, Young's modulus 320 GPa, Poisson's ratio 0.18."]}, "run_times": {"this_calculation": ["The learned potential PET-OMat, finite-difference Hessian to precondition DFT's relaxation, 4 runs (12 atoms): 12 to 13 s each on 4 vCPUs (AMD EPYC), summing to 51 s.", "VASP, revTPSS relaxation in a fixed cell for the elastic constants, 2 runs (12 atoms, 1,444 k-points): 11 min (3 steps) and 16 min (4 steps) on 16 vCPUs (AMD EPYC).", "VASP, revTPSS relaxation in a fixed cell for the elastic constants, 2 runs (12 atoms, 1,444 k-points, 3 steps): 24 to 26 min each on 32 vCPUs (AMD EPYC).", "Together these used 34 vCPU-hours."]}}